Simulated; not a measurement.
{"material": "amorphous Sb₂₁S₆₁Te₁₈", "nominal_atomic_percent": {"S": 61.0, "Sb": 21.0, "Te": 18.0}, "how_its_cells_were_made": "A learned potential (a NEP) cooled 6 melts of about 100 atoms (starting temperature 1200 K) at 0.7 K/ps, under 0.3 GPa, and another, PET-MAD, annealed them. VASP, in r²SCAN+rVV10 without spin, then relaxed each glass's atoms and volume at 0 K. The melts were cooled under a load, which was chosen to bring six trial glasses near their measured densities. So fast a quench leaves more disorder than a real glass has, and the composition may really crystallise or unmix.", "cell": "Number 6 of 6. One cell's values scatter about the glass's.", "atoms_in_the_cell": {"S": 62, "Sb": 22, "Te": 18}, "structure": {"method": "A learned potential's quench, last relaxed in r²SCAN+rVV10 by our DFT code.", "cubic_cell_side_angstrom": 14.24, "positions_angstrom": {"S": [[3.17, 11.3, 7.28], [10.6, 10.39, 4.02], [6.78, 7.59, 5.2], [6.64, 3.27, 6.61], [3.88, 12.09, 0.05], [3.59, 3.38, 7.56], [7.55, 3.39, 13.81], [5.59, 5.99, 0.95], [12.37, 9.44, 11.85], [7.7, 10.53, 1.3], [7.84, 8.82, 10.8], [2.48, 6.47, 13.41], [9.16, 6.29, 8.58], [5.28, 8.88, 13.28], [12.83, 4.86, 6.97], [13.72, 3.61, 2.47], [3.26, 4.05, 11.19], [12.93, 5.91, 13.67], [7.03, 12.05, 12.16], [11.42, 13.44, 7.42], [13.9, 0.39, 5.32], [6.01, 5.53, 9.42], [5.24, 9.95, 3.22], [8.36, 3.96, 3.29], [9.98, 13.31, 2.04], [3.34, 7.08, 7.75], [0.66, 13.31, 8.51], [13.24, 3.83, 10.69], [0.86, 9.87, 9.38], [13.81, 11.05, 6.1], [2.21, 9.77, 3.8], [10.08, 5.2, 11.7], [6.5, 11.23, 8.16], [0.53, 12.34, 12.23], [6.34, 0.42, 1.31], [8.9, 11.09, 4.83], [2.25, 1.1, 13.62], [2.81, 4.08, 1.98], [8.0, 0.66, 4.42], [7.88, 4.85, 9.45], [10.18, 2.86, 6.25], [0.39, 7.55, 5.87], [5.31, 13.1, 5.03], [9.59, 9.58, 7.64], [3.74, 6.54, 4.26], [8.58, 7.37, 14.19], [4.27, 2.3, 11.03], [2.72, 0.71, 2.95], [10.68, 6.92, 5.25], [11.31, 3.68, 7.76], [12.54, 0.55, 10.6], [2.87, 0.73, 6.6], [13.74, 1.65, 1.88], [0.49, 7.08, 2.27], [11.07, 12.73, 13.17], [8.94, 0.46, 11.41], [11.78, 4.26, 2.47], [11.25, 9.25, 0.8], [11.23, 2.43, 13.56], [3.67, 13.08, 10.81], [0.26, 3.75, 6.63], [1.27, 9.72, 0.27]], "Sb": [[11.01, 2.75, 11.06], [4.39, 1.13, 4.67], [2.47, 10.86, 12.64], [10.83, 4.84, 0.08], [6.51, 6.8, 12.97], [1.35, 5.89, 4.3], [12.28, 12.82, 5.11], [10.78, 13.09, 10.77], [5.81, 10.19, 11.14], [14.11, 9.26, 4.16], [1.51, 12.87, 6.24], [5.17, 13.55, 12.8], [4.84, 13.06, 7.52], [8.5, 4.64, 5.69], [4.36, 8.74, 5.29], [13.24, 0.79, 7.94], [12.32, 6.07, 11.27], [9.24, 9.74, 13.78], [2.61, 7.93, 1.28], [13.02, 11.23, 13.6], [7.64, 8.25, 8.36], [2.27, 0.85, 11.11]], "Te": [[2.33, 12.53, 3.25], [14.0, 12.38, 2.42], [8.3, 1.29, 0.39], [7.11, 8.5, 2.88], [8.39, 12.79, 7.89], [5.13, 3.66, 0.75], [7.96, 12.73, 3.02], [9.6, 1.85, 3.08], [14.01, 1.61, 13.7], [7.84, 0.82, 9.25], [1.65, 3.98, 8.81], [1.1, 8.0, 10.94], [10.34, 8.13, 2.99], [11.51, 8.22, 7.08], [12.73, 10.33, 9.66], [5.11, 5.25, 7.03], [2.18, 4.11, 13.9], [3.65, 7.65, 10.05]]}}, "density": {"method": "The volume that VASP's r²SCAN+rVV10 gave after the learned potential's quench.", "known_error": "It was about 4% under the measured density in 32 chalcogenide glasses and films.", "g_per_cm3": 4.0}, "thermal_conductivity": {"method": "Calculated by the harmonic theory of Allen and Feldman, in r²SCAN+rVV10 without spin, by our plane-wave PAW DFT code. That relaxed the cell's atoms again at its volume, to 0.003 eV/Å, and found its force constants by perturbation theory, at 300 eV and Γ. They were interpolated to 4×4×4 wavevectors. The long-ranged forces of the Born charges are left out in this cell, where the filled and empty levels at that k-point, which may be a defect's, lie within 0.5 eV, and the levels there are smeared by 0.05 eV. A mode's diffusivity sums its couplings to the others by the heat flux, and we gave that sum's delta function a Gaussian's standard deviation of 0.44 meV, which is four spacings of the lower half of the modes. The modes have Bose–Einstein statistics, and the structure is frozen at every temperature. Anharmonicity, the long free paths of sound waves, any electrons' heat and a film's interfaces are left out.", "known_error": "It usually reads low, and it failed its check on changes. For about 35 chalcogenide glasses and films at room temperature, it gave a median of about 0.75 of the measured value, and 0.6 to 1.15 for eight in ten. Most bulk selenides read about 0.7, as did Ge₂Sb₂Te₅, the best-measured film, while one laboratory's films and two Te-rich glasses mostly read high. It followed the changes among bulk Ge–Ga–Se glasses, but among like tellurides it did worse than assuming none. Other temperatures are unchecked, and many such glasses soften or crystallise below 600 K.", "at_300_k_w_per_m_k": 0.172, "along_x_y_and_z_at_300_k_w_per_m_k": [0.19, 0.168, 0.158], "by_temperature_w_per_m_k": {"100 K": 0.145, "150 K": 0.159, "200 K": 0.166, "250 K": 0.169, "300 K": 0.172, "400 K": 0.174, "500 K": 0.175, "600 K": 0.176}}, "run_times": ["r²SCAN+rVV10 relaxation, perturbation theory and Allen–Feldman sums in our DFT code (102 atoms): 781 s on 16 vCPUs (AMD EPYC)."]}